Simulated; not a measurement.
{"formula": "Re3B", "space_group": "Cmcm", "property": "plasma frequency and Fermi velocity", "method": {"name": "r²SCAN", "program": "The DFT code and BoltzTraP2 26.3.1", "known_error": "In our tests on 28 metals, its plasma frequencies missed the measured ones by 13% in the median and were mostly too high, most of all in the magnets Fe and FeSn, at 1.7 and 2.6 times the measured."}, "notes": ["BoltzTraP2 interpolated the bands from 918 irreducible k-points. The sums over the Fermi surface are at 300 K, without spin–orbit coupling. The plasma frequency is Drude's, unscreened. All electrons are taken to have one mean free path λ, which isn't calculated. Correlations that make electrons heavier are left out."], "structure": {"cell": {"a": 2.897, "b": 9.341, "c": 7.279}, "sites": [["Re", "4c", 0, 0.0754, 0.25], ["Re", "8f", 0, 0.3665, 0.0646], ["B", "4c", 0, 0.7542, 0.25]], "relaxed_in": "r²SCAN", "starting_structure": "a measured one from the Crystallography Open Database"}, "values": {"plasma_frequency_eV": 5.06, "rms_fermi_velocity_1e5_m_per_s": 4.65, "resistivity_times_mean_free_path_1e-16_ohm_m2": 9.7, "lowest_plasma_frequency_eV": 3.9, "highest_plasma_frequency_eV": 5.85, "resistivity_times_mean_free_path_along_best_axis_1e-16_ohm_m2": 7.51, "resistivity_times_mean_free_path_along_worst_axis_1e-16_ohm_m2": 16.5}, "ground_state": {"method": "r²SCAN", "program": "dft", "energy_above_hull_meV_per_atom": 0, "magnetic_order": "none"}, "notes_on_the_results": {"notes": ["The plasma frequency is 5.85 eV along a, 5.24 along c and 3.90 along b, with a root mean square of 5.06. On their own k-mesh, these sums have 0.56 states per eV and atom at the Fermi level.", "The resistivity times λ is 7.51 × 10⁻¹⁶ Ω m² along a, 8.68 along c and 16.5 along b, with a harmonic mean of 9.70."]}, "run_times": {"this_property": ["r²SCAN single point with band energies (8 atoms, 432 k-points, bands at 144 k-points): 18 s on 4 vCPUs (AMD EPYC).", "r²SCAN single point with band energies, 4 runs (8 atoms, 432 k-points): from 8 s (bands at 320 k-points) to 10 s (bands at 918 k-points) on 16 vCPUs (AMD EPYC), summing to 37 s.", "BoltzTraP2, band interpolation and Boltzmann transport, 3 runs (8 atoms, 6 bands): from 7 s (144 irreducible k-points) to 10 s (918 irreducible k-points) on 4 vCPUs (AMD EPYC), summing to 25 s.", "Together these used 13 vCPU-minutes."]}}